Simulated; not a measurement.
{"formula": "RbTlSnBr4", "space_group": "I4mm", "property": "spin–orbit splittings at the band edges", "method": {"name": "r²SCAN with spin–orbit coupling", "program": "dft", "known_error": "In our tests on 11 semiconductors with no atom heavier than tellurium, r²SCAN's split-off energies were typically 5% under the measured ones (in Carrier and Wei, arXiv:cond-mat/0403409), while its gaps are usually too narrow, and its spin splittings have had only one test against measurement (Sakano et al., arXiv:1205.3005)."}, "notes": ["The bands, and so the gap, were made self-consistent with spin–orbit coupling, with no atom moved.", "Coordinates of k are in the reciprocal axes of the conventional cell.", "The remaining notes are on the crystal's structure and ground state.", "Without spin–orbit coupling, the gap in r²SCAN+rVV10 of a halide of Tl or Pb is typically about 10% too narrow.", "With spin–orbit coupling a gap in r²SCAN+rVV10 is usually too narrow, so it needn't be nearer the real one than the gap without."], "values": {"r²SCAN_gap_without_the_coupling_eV": 1.24, "r²SCAN_gap_with_the_coupling_eV": 1.05, "valence_top_at": "zone-boundary point k = (0.5, 0.5, 0.5)", "conduction_bottom_at": "zone-boundary point k = (0.5, 0.5, 0.5)", "valence_spin_splitting_meV": 0, "conduction_spin_splitting_meV": 10, "conduction_spin_splitting_coefficient_α_eV_Å": 0.45}, "structure": {"cell": {"a": 5.709, "c": 16.744}, "sites": [["Rb", "2a", 0, 0, 0], ["Tl", "2a", 0, 0, 0.2727], ["Sn", "2a", 0, 0, 0.6356], ["Br", "2a", 0, 0, 0.4526], ["Br", "2a", 0, 0, 0.803], ["Br", "4b", 0, 0.5, 0.1344]], "relaxed_in": "r²SCAN+rVV10", "starting_structure": "a calculated one from the Alexandria database"}, "ground_state": {"method": "r²SCAN+rVV10", "program": "dft", "energy_above_hull_meV_per_atom": 91, "magnetic_order": "none"}, "notes_on_the_results": {"notes": ["Without the coupling, neither edge is a threefold level that lies clear of the other bands, so no split-off energy is given.", "Spins at the valence edge: the band's two branches lie within 1 meV of each other. The edge is a valley away from the k-points at which time reversal makes them meet, so it has no linear coefficient. Of such points the band comes nearest to the edge at the zone-boundary point k = (0.5, 0.5, 0), 6.5 meV lower, near which its branches part by 2αk, with α of 0.40 eV Å along [1 1 0], 0.24 along [1 −1 0], and next to nothing at right angles to both.", "Spins at the conduction edge: the band's two branches lie 10 meV apart. The edge lies 0.184 Å⁻¹ from the zone-boundary point k = (0.5, 0.5, 0), where time reversal makes them meet, and 1.1 meV lower than the band there. Near that point they part by 2αk, with a linear coefficient α of 0.45 eV Å along [1 1 0], 0.40 along [1 −1 0], and next to nothing at right angles to both. The edge was found in a direction in which α is under 0.05 eV Å. The spins turn the opposite way to k as k goes round the point, in Dresselhaus's pattern. Their component along any one axis makes up at most 74% of their squared length, with each direction of k weighted by its splitting squared. The points that are equivalent to it, or nearly, have other axes, and over them all the share is 50%. Rashba's pattern makes up 6% of the spins' squared length, with the same weights."]}, "run_times": {"this_property": ["r²SCAN single point, 2 runs (7 atoms): 7 s (32 k-points) and 13 s (147 k-points) on 4 vCPUs (Intel Xeon).", "r²SCAN single point with band energies, 2 runs (7 atoms, 32 k-points): 13 s (bands at 18 k-points) and 20 s (bands at 40 k-points) on 4 vCPUs (Intel Xeon).", "r²SCAN+SOC single point with band energies (7 atoms, 32 k-points, with a search for the band edges over many further k-points): 21 s on 16 vCPUs (Intel Xeon).", "Together these used 9.1 vCPU-minutes."]}}